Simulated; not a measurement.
{"formula": "Tb3InS6", "space_group": "Pnnm", "property": "Bader charges", "method": {"name": "r²SCAN, with Bader's analysis of the density", "program": "our DFT code", "known_error": "In our tests on ten compounds of lanthanides with 4f in the core, our DFT code's charge on the lanthanide was 0.03 to 0.08 e higher than VASP's, and no other element's differed by more."}, "notes": ["Sites are numbered by element in the order of the structure's list, and are given only where an element's atoms differ by 0.05 e or more.", "A Bader charge is not an oxidation state: in a salt it's usually smaller, and in an alloy it also counts how the atoms share the space.", "Our own script averages the atoms' charges, and gives any maximum of the density on a bond between two like atoms of a non-metal or metalloid to those atoms.", "The remaining notes are on the crystal's structure and ground state.", "Tb is calculated as trivalent, with its 4f electrons held in the core, so their moment and levels are left out. Its PAW file is pslibrary's, regenerated with an added f projector that was set by agreement with VASP.", "The gap in r²SCAN is typically 20 to 30% too narrow, by our tests."], "structure": {"cell": {"a": 13.525, "b": 16.493, "c": 3.856}, "sites": [["Tb", "4g", 0.2489, 0.1068, 0], ["Tb", "4g", 0.3106, 0.8539, 0], ["Tb", "4g", 0.4606, 0.2759, 0], ["In", "2a", 0, 0, 0], ["In", "2c", 0, 0.5, 0], ["S", "4g", 0.1122, 0.2536, 0], ["S", "4g", 0.1118, 0.8829, 0], ["S", "4g", 0.182, 0.7132, 0], ["S", "4g", 0.1917, 0.4796, 0], ["S", "4g", 0.4041, 0.5859, 0], ["S", "4g", 0.4798, 0.1046, 0]], "relaxed_in": "r²SCAN", "starting_structure": "a calculated one from the Materials Project"}, "values": {"mean_charges_e": {"Tb": 1.96, "In": 1.44, "S": -1.22}, "charges_of_unlike_sites_e": {"S1": -1.29, "S2": -1.14, "S3": -1.28, "S4": -1.27, "S5": -1.2, "S6": -1.16}, "mean_basin_volumes_Å3": {"Tb": 15.9, "In": 14.7, "S": 25.4}}, "ground_state": {"method": "r²SCAN", "program": "our DFT code", "energy_above_hull_meV_per_atom": 0, "magnetic_order_without_4f_moments": "none"}, "notes_on_the_results": {"notes": ["The remaining notes are on the crystal's structure and ground state.", "The crystal's relaxation began in space group P2_12_12 with 40 atoms in the primitive cell, and ended within 0.03 Å of the higher symmetry of space group Pnnm."]}, "run_times": {"this_property": ["Our DFT code, r²SCAN single point with Bader charges (40 atoms, 60 k-points): 52 s on 16 vCPUs (AMD EPYC)."]}}